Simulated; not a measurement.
{"formula": "Fr2MoOCl5", "space_group": "I4mm", "property": "altermagnetism and spin splitting", "method": {"name": "r²SCAN+U+rVV10 (U = 2.7 eV on Mo)", "program": "dft", "known_error": "Its classing of a given order agreed with a second analysis for all 137 antiferromagnets in our tests, so it is as sure as the calculated order and structure."}, "notes": ["The values leave out spin–orbit coupling.", "The remaining notes are on the crystal's structure and ground state.", "Nearly all the compounds of Fr from which the hull is built are copies of like elements' compounds, so a missing competing phase is likelier than usual.", "r²SCAN+U+rVV10 can choose the wrong magnetic order, or give one to a crystal that really has none.", "A U can give moments to a compound with one d electron that really has none, as it does the metal SrVO₃, and VO₂, whose ions really pair."], "caution": "The crystal's structure or ground state is in some doubt; see the notes after the results.", "values": {"is_altermagnet": false, "largest_spin_moment_within_a_sphere_μB": 0.42}, "structure": {"cell": {"a": 7.203, "c": 10.42}, "sites": [["Fr", "4b", 0, 0.5, 0], ["Mo", "2a", 0, 0, 0.2306], ["O", "2a", 0, 0, 0.0693], ["Cl", "2a", 0, 0, 0.4767], ["Cl", "8c", 0.2361, 0.2361, 0.2508]], "relaxed_in": "r²SCAN+U+rVV10 (U = 2.7 eV on Mo)", "starting_structure": "a guess, made by putting other elements into another crystal's structure, with its cell estimated from like compounds, by learned potentials and a fit to DFT's volumes"}, "ground_state": {"method": "r²SCAN+U+rVV10", "program": "dft", "energy_above_hull_meV_per_atom": 0, "magnetic_order": "antiferromagnetic"}, "notes_on_the_results": {"notes": ["In the calculated order, spins are opposed in all of the Mo–Mo pairs at 7.20 Å and in half at 7.29 Å. The real crystal's pattern can be another.", "It isn't an altermagnet, since a translation takes one spin's atoms to the other's, which makes the two spins' bands the same at every k-point. None of the orders that were searched is one.", "The remaining notes are on the crystal's structure and ground state.", "The spins lie 7.2 Å or more apart and hardly couple, so they would be paramagnetic at all but the lowest temperatures.", "The gap in r²SCAN+U+rVV10 may be too narrow, but a U on Mo or W can also open a gap in a crystal that is really a metal."]}}